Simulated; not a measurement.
{"formula": "IrO2F", "space_group": "Cc", "property": "lattice thermal conductivity", "of": {"temperature_K": 300}, "method": {"name": "the phonons' Boltzmann equation with three-phonon, four-phonon and isotope scattering but none by electrons, and wave-like tunnelling between branches, on forces from r²SCAN", "program": "The DFT code, phono3py 4.13 and FourPhonon 1.3, with our own scripts for the force constants", "known_error": "In our test on six metals, against the lattice's part in published calculations that have the electrons' scattering, three came within 15% and three were about 2 to 4 times too high, and four carbides and nitrides that we checked for their high values were 4 to 9 times too high."}, "notes": ["The conductivity is a mean over directions, for the perfect lattice as it is at 0 K, whether or not that survives to this temperature.", "The force constants were fitted to the forces in 178 randomly displaced supercells, without the long-range forces of Born charges, which need a gap.", "In r²SCAN the crystal has no gap, or one of under 0.1 eV. Heat that electrons carry, which is most of a good metal's, is left out, and so is their scattering of phonons. In our test, InAs, InSb and black phosphorus, whose calculated gaps are under 0.1 eV, came within 13% of their measured conductivities. Cu, TiC and θ-TaN came within 15% of the lattice's part in published calculations that have that scattering, but W was 4 times as high. Al was about 2 to 3.5 times as high as published even without it. TiN, HfN, TaC and NbC, which were checked for their high values, were 4 to 9 times as high as published lattice parts.", "The strongest bonds set the cubic forces' share, which says little of a loosely held atom.", "The carriers' medians are weighted by the heat that each mode carries, and that of the free path needn't be the product of the other two. These medians follow whichever modes still carry the heat, so more scattering can raise them.", "Branches are counted from the lowest at each wavevector.", "The phonons' mesh has 1,386 wavevectors, and a listed mode's share of the heat is that of all its equivalent wavevectors together. The modes nearest Γ also stand for the longer waves that the mesh misses, so their shares, and those of the lowest frequencies, depend on the mesh.", "Tunnelling between branches is in the conductivity, and is left out of the shares of the heat and of the medians.", "The grains' walls are taken to scatter every phonon. The values by axis within one grain include tunnelling.", "The crystal is taken as perfectly ordered, and any mixing of its elements on one kind of site, as in a solid solution, would usually lower the conductivity, and greatly if their masses differ widely.", "An element's sites are numbered in the order in which the structure lists them.", "The heat capacity and the diffusivity too are the vibrations' alone.", "The supercells' electrons are smeared by 0.2 eV, which weakens any anomaly that comes from the Fermi surface.", "Wavevectors q are in the reciprocal axes of the conventional cell.", "The values leave out spin–orbit coupling."], "caution": "The crystal's structure or ground state is in some doubt; see the notes after the results.", "structure": {"cell": {"a": 8.329, "b": 4.998, "c": 5.238, "beta": 122.53}, "sites": [["Ir", "4a", 0, 0.2225, 0], ["O", "4a", 0.0599, 0.0965, 0.7184], ["O", "4a", 0.2394, 0.3669, 0.2475], ["F", "4a", 0.4192, 0.0779, 0.7555]], "relaxed_in": "r²SCAN", "starting_structure": "a guess, made by putting other elements into another crystal's structure, and relaxing or resizing it with learned potentials"}, "values": {"conductivity_W_per_m_K": 21, "conductivity_by_axis_W_per_m_K": {"a": 20, "b": 18, "c": 25}, "principal_conductivities_W_per_m_K": [18, 19, 26], "isotopically_pure_conductivity_W_per_m_K": 21, "conductivity_in_100_nm_grains_W_per_m_K": 12, "conductivity_by_axis_within_one_100_nm_grain_W_per_m_K": {"a": 11, "b": 11, "c": 14}, "frequency_below_which_heat_is_carried_in_100_nm_grains_cm-1": {"50%": 87, "90%": 175}, "percent_of_heat_by_the_lowest_three_branches_in_100_nm_grains": 85, "lattice_thermal_diffusivity_mm2_per_s": 7.7, "isochoric_heat_capacity_MJ_per_m3_K": 2.73, "heat_carriers": {"median_free_path_nm": 61, "median_speed_km_per_s": 3.3, "median_lifetime_ps": 17, "percent_of_heat_capacity_that_carries_half_the_heat": 2.1}, "frequency_below_which_heat_is_carried_cm-1": {"50%": 71, "90%": 130}, "percent_of_heat_by_frequency_cm-1": {"0 to 20": 6, "20 to 40": 16, "40 to 60": 19, "60 to 80": 17, "80 to 100": 18, "100 to 120": 11, "120 to 140": 3, "140 to 160": 1, "160 to 180": 4, "over 180": 5}, "percent_of_heat_by_branch": {"1": 36, "2": 35, "3": 20, "4": 2, "5": 2, "6": 2, "7 to 24": 3}, "modes_that_carry_the_most_heat": [{"branch": 1, "at": "q = (1/7, 0, −1/9)", "equivalent_wavevectors": 2, "frequency_cm-1": 18, "speed_km_per_s": 3.8, "lifetime_ps": 170, "percent_of_heat": 1.5}, {"branch": 2, "at": "q = (1/7, 1/11, −1/9)", "equivalent_wavevectors": 4, "frequency_cm-1": 22, "speed_km_per_s": 3.4, "lifetime_ps": 130, "percent_of_heat": 1.5}, {"branch": 2, "at": "q = (1/7, 0, 0)", "equivalent_wavevectors": 2, "frequency_cm-1": 19, "speed_km_per_s": 2.8, "lifetime_ps": 310, "percent_of_heat": 1.4}, {"branch": 1, "at": "q = (1/7, 1/11, −1/9)", "equivalent_wavevectors": 4, "frequency_cm-1": 16, "speed_km_per_s": 2.7, "lifetime_ps": 170, "percent_of_heat": 1.3}, {"branch": 2, "at": "q = (0, 1/11, 1/9)", "equivalent_wavevectors": 4, "frequency_cm-1": 38, "speed_km_per_s": 5.3, "lifetime_ps": 42, "percent_of_heat": 1.2}, {"branch": 2, "at": "q = (1/7, 1/11, 0)", "equivalent_wavevectors": 4, "frequency_cm-1": 29, "speed_km_per_s": 3.3, "lifetime_ps": 110, "percent_of_heat": 1.1}, {"branch": 3, "at": "q = (1/7, 1/11, −1/9)", "equivalent_wavevectors": 4, "frequency_cm-1": 50, "speed_km_per_s": 5.2, "lifetime_ps": 40, "percent_of_heat": 1.1}, {"branch": 3, "at": "q = (1/7, 0, −1/9)", "equivalent_wavevectors": 2, "frequency_cm-1": 31, "speed_km_per_s": 4.3, "lifetime_ps": 83, "percent_of_heat": 1.0}], "heat_capacity_weighted_anharmonic_linewidth_percent_of_frequency": 1.2, "cubic_forces_at_classical_thermal_displacements_percent_of_harmonic": 16, "four_phonon_percent_of_heat_carrying_phonons_scattering": 4, "tunnelling_percent_of_conductivity": 1}, "ground_state": {"method": "r²SCAN", "program": "dft", "energy_above_hull_meV_per_atom": 54, "magnetic_order": "none"}, "notes_on_the_results": {"notes": ["The direction of the lowest principal value lies along b.", "The conductivity would be 4% higher without four-phonon scattering, and 1% lower in the relaxation-time approximation.", "Our own correction for the longest sound waves, which phono3py's mesh samples poorly, gives 9% of the conductivity.", "By the fitted force constants, the lowest optical mode at Γ is 190 cm⁻¹, with 57% of its kinetic energy on O (43% on O2 and 15% on O1) and 39% on F; and the lowest mode of the waves that double the cell, at the zone-boundary point q = (1, 0, 0), is 70 cm⁻¹, moving the atoms mostly along c, with 85% of its kinetic energy on Ir. A mode can be low because its atoms are heavy, so these shares needn't show which atom is held most loosely.", "A separate calculation of its harmonic spectrum, by frozen waves, found no imaginary mode at its own wavevectors.", "The remaining notes are on the crystal's structure and ground state.", "The ground state's bands, in r²SCAN, touch or overlap only slightly, and that functional can close a real gap.", "Spin–orbit coupling takes the ground state's density of states at the Fermi level from 0.14 to 0.28 per eV per atom."]}, "run_times": {"this_property": ["Drawing of randomly displaced supercells: 1 s on 4 vCPUs (AMD EPYC).", "r²SCAN single point, 182 runs: from 5 s (24 atoms, 60 k-points) to 37 s (40 atoms, 98 k-points) on 16 vCPUs, summing to 40 min.", "phono3py and FourPhonon, phonon Boltzmann transport with three-phonon scattering and randomly sampled four-phonon processes, after a fit of force constants to given forces (8 atoms, 1,386 three-phonon q-points): 6.6 min on 16 vCPUs (Intel Xeon).", "Together these used 12 vCPU-hours."]}}